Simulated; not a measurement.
{"formula": "Li2RuO3", "space_group": "C2/c", "property": "relaxed structure and formation energy", "method": {"name": "r²SCAN", "program": "dft", "known_error": "On oxides and halides in our tests, it missed measured formation enthalpies by 0.07 eV per atom and volumes by 1% on average. Its competing phases and elements may have used any of our builds. Put on one zero, their energies agreed within 0.13 meV per atom in nine of ten, but about one magnetic run in fifty ended in another state."}, "notes": ["A learned potential took the relaxation's first steps, and DFT finished it. No distortion of lower symmetry was looked for, except any that an order of spins or orbitals brings, so the crystal may be unstable against one.", "The hull is built from a list of measured and predicted phases of these elements, in the same method. Most of those were relaxed by a learned potential and then loosely by DFT, which in a few left the potential's cell as it was.", "In our tests the cohesive energies of 22 transition metals missed by 0.4 eV per atom on average, and a compound carries its elements' errors in proportion.", "A label such as Li1 counts that element's sites, in the structure's order.", "The formation energy is relative to bcc Li, hcp Ru and O₂ molecules.", "The calculation leaves out spin–orbit coupling, which is strong on Ru, and can change or remove the moments, and with them the order and any gap.", "r²SCAN can choose the wrong magnetic order, or give one to a crystal that really has none."], "caution": "Some of these results are doubtful; see the notes after them.", "values": {"formation_energy_eV_per_atom": -1.716, "energy_above_hull_meV_per_atom": 0, "cohesive_energy_eV_per_atom": 4.71, "band_gap_eV": 0.12, "gap_is_direct": true, "least_direct_gap_eV": 0.12, "density_g_per_cm3": 5.21, "volume_Å3_per_atom": 8.66, "magnetic_order": "antiferromagnetic", "kind_of_order_is_decided_in_this_method": false, "net_moment_μB_per_formula_unit": 0.0, "dimensions_of_bonding": 3, "is_polar": false, "nearest_neighbours_Å": {"Ru–O": 1.96, "Li–O": 1.99}, "neighbours": {"Li1 and Li3": "6 O at 1.99 to 2.22 Å [LiO₆ octahedron, uneven bonds, angles 83 to 99°]", "Li2": "6 O (4 at 2.00 and 2 at 2.15 Å) [LiO₆ octahedron]", "Ru1 and Ru2": "6 O at 1.96 to 2.04 Å and 1 Ru at 2.46 Å [RuO₆ octahedron, angles 81 to 103°]", "O1 and O2": "2 Ru at 1.96 to 2.04 Å and 4 Li at 1.99 to 2.20 Å", "O3": "4 Li at 2.00 to 2.22 Å and 2 Ru at 2.02 and 2.03 Å"}, "shortest_distances_of_other_pairs_Å": {"Li–Li": 2.74, "Li–Ru": 2.85}, "lowest_mixture_of_other_formulas": [{"formula": "Li3RuO4", "space_group": "P2/c", "share_of_atoms": 0.889, "formation_energy_eV_per_atom": -1.808, "structure_is_from": "the Materials Project"}, {"formula": "RuO2", "space_group": "P4_2/mnm", "share_of_atoms": 0.083, "formation_energy_eV_per_atom": -1.193, "structure_is_from": "the Materials Project"}, {"formula": "Ru", "share_of_atoms": 0.028}], "energy_above_that_mixture_meV_per_atom": -9}, "measured": ["Measured on Li2RuO3 (monoclinic dimerized honeycomb (valence bond crystal), P21/m): band gap 0.11 eV (single crystal, 300 K, infrared reflectance with Tauc-Lorentz fit)."], "structure": {"cell": {"a": 5.149, "b": 8.3, "c": 9.855, "beta": 99.3}, "sites": [["Li", "4c", 0.25, 0.25, 0], ["Li", "4e", 0, 0.583, 0.25], ["Li", "8f", 0.2279, 0.4163, 0.496], ["Ru", "4e", 0, 0.2306, 0.25], ["Ru", "4e", 0, 0.9341, 0.25], ["O", "8f", 0.1242, 0.0831, 0.1184], ["O", "8f", 0.1324, 0.4094, 0.1381], ["O", "8f", 0.1359, 0.2438, 0.6388]], "relaxed_in": "r²SCAN", "before_relaxation": {"source": "a calculated one from the Open Quantum Materials Database", "space_group": "C2/c", "cell": {"a": 5.147, "b": 8.356, "c": 9.77, "beta": 100.03}, "sites": [["Li", "4c", 0.25, 0.25, 0], ["Li", "4e", 0, 0.5833, 0.25], ["Li", "8f", 0.2278, 0.4159, 0.4977], ["Ru", "4e", 0, 0.2314, 0.25], ["Ru", "4e", 0, 0.9335, 0.25], ["O", "8f", 0.1249, 0.0829, 0.1168], ["O", "8f", 0.1293, 0.4098, 0.1359], ["O", "8f", 0.1309, 0.244, 0.6359]]}}, "notes_on_the_results": {"notes": ["Through their 6 O, Li1 and Li3 each share edges with 8 Li and 4 Ru, and corners with 2 Li (Li–O–Li 172 to 176°) and 4 Ru. Through its 6 O, Li2 shares edges with 6 Li and 6 Ru, and corners with 6 Li (Li–O–Li 172 to 176°). Through its 6 O, each Ru shares edges with 9 Li and 3 Ru, and corners with 6 Li.", "Another structure of this formula, one from OQMD in space group C2/m, lies 2 meV per atom below the crystal, which counts as a tie, and its volume is about 2% larger.", "The magnetic order is undecided, since the lowest states are too close to rank with confidence.", "The band gap is direct, at the zone-boundary point k = (0, 1, 0). Here k is in the reciprocal axes of the conventional cell.", "Without a U, the gap in r²SCAN of a compound with moments on an open d shell can be several times too narrow."]}, "run_times": {"relaxation_and_ground_state": ["The learned potential PET-MAD, first guess at the structure, which DFT may not use (24 atoms): 13 s on 4 vCPUs (AMD EPYC).", "r²SCAN single point, 2 runs (24 atoms): 6 s (60 k-points, light settings) and 11 s (50 k-points, spin-polarised) on 4 vCPUs (AMD EPYC).", "r²SCAN single point, 23 runs (spin-polarised): from 4 s (24 atoms, 72 k-points, light settings) to 39 s (48 atoms, 128 k-points) on 16 vCPUs, summing to 4.6 min.", "r²SCAN relaxation (24 atoms, 108 k-points, spin-polarised, 7 steps): 12 s on 16 vCPUs (AMD EPYC).", "r²SCAN single point, 12 runs (spin-polarised, light settings): from 6 s (24 atoms, 60 k-points) to 43 s (48 atoms, 48 k-points) on 16 vCPUs, summing to 3.1 min.", "r²SCAN relaxation, 3 runs (spin-polarised): from 22 s (24 atoms, 108 k-points, 2 steps) to 3.0 min (24 atoms, 108 k-points, 3 steps) on 16 vCPUs, summing to 4.9 min.", "r²SCAN single point with band energies, 2 runs (24 atoms, 196 k-points, spin-polarised): 16 s (bands at 26 k-points) and 31 s (bands at 205 k-points) on 16 vCPUs (AMD EPYC).", "Together these used 3.6 vCPU-hours."]}}